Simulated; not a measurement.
{"formula": "Ca3Ag2Al7", "space_group": "R-3m", "property": "electron–phonon coupling and superconductivity", "method": {"name": "Harmonic phonons and their coupling to the electrons by linear response in r²SCAN, without spin–orbit coupling, and then the isotropic Eliashberg equations, with an assumed μ* of 0.13, the conventional value (arXiv:cond-mat/9604124), which we take at the phonons' root mean square energy", "program": "dft", "known_error": "In our tests on 39 superconductors it gave 0.3 to 5.5 times the measured transition temperature, and typically 1.3 times, on 20 its λ was typically 1.5 times the value inferred from experiment, and a few metals that hardly superconduct, or don't, got transitions of up to 12 K."}, "notes": ["The mesh of phonons stands for a supercell 11 Å wide. The electrons' smearing of 0.4 eV, with which the phonons were calculated, can hide a weak charge-density wave. For the sums over the Fermi surface, the phonons and their coupling were interpolated onto a much denser mesh.", "The anisotropic transition temperature is from equations that let the gap vary over the Fermi surface, and follow the density of states away from the Fermi level.", "With an eighth of the points on the mesh for the Fermi surface, λ comes out within 1%. The full mesh's density of states is within 3% of the converged one. The phonons' own mesh wasn't refined. At q = (0, 0, 1.5) and q = (0.5, 0, 0.5) in the reciprocal axes of the cell that is given, where a distortion would double the primitive cell, the phonons are merely interpolated, so an instability there could be missed.", "A transition temperature of zero means that none was found down to 0.1 K."], "values": {"electron_phonon_coupling_lambda": 0.34, "lambda_by_the_element_that_moves": {"Ca": 0.08, "Ag": 0.06, "Al": 0.2}, "three_lowest_branches_share_of_lambda_percent": 11, "most_strongly_coupled_share_of_the_zone_that_gives_half_of_lambda_percent": 47, "superconducting_temperature_K": 0.0, "superconducting_temperature_at_other_mu_star_K": {"0.10": 0.29, "0.16": 0}, "superconducting_temperature_anisotropic_K": 0.1, "sommerfeld_coefficient_with_phonon_enhancement_mJ_per_K2_per_mol_of_formula_units": 14, "states_of_both_spins_at_fermi_level_per_eV_per_atom": 0.37, "plasma_energy_eV": 4.8, "root_mean_square_fermi_speed_1e6_m_per_s": 0.69, "coupling_weighted_logarithmic_mean_phonon_energy_meV": 21, "coupling_weighted_root_mean_square_phonon_energy_meV": 25, "lambda_times_mean_square_phonon_energy_meV2": 210, "phonon_energy_below_which_half_of_lambda_lies_meV": 24, "highest_phonon_energy_meV": 45}, "structure": {"cell": {"a": 5.602, "c": 26.724}, "sites": [["Ca", "3a", 0, 0, 0], ["Ca", "6c", 0, 0, 0.1435], ["Ag", "6c", 0, 0, 0.3355], ["Al", "3b", 0, 0, 0.5], ["Al", "18h", 0.1693, 0.8307, 0.4151]], "relaxed_in": "r²SCAN", "starting_structure": "a measured one from the Crystallography Open Database"}, "ground_state": {"method": "r²SCAN", "program": "dft", "energy_above_hull_meV_per_atom": 0, "magnetic_order": "none"}, "run_times": {"this_property": ["r²SCAN single point, 2 runs (12 atoms): 6 s (32 k-points) and 26 s (392 k-points) on 4 vCPUs (Intel Xeon).", "r²SCAN relaxation (12 atoms, 196 k-points, 2 steps): 7 s on 16 vCPUs (AMD EPYC).", "r²SCAN DFPT electron–phonon coupling with its ground state, Boltzmann resistivity and Eliashberg equations (12 atoms, 108 k-points, 4-point q-mesh, 2,048-point fine k- and q-mesh): 2.4 h on 16 vCPUs (Intel Xeon).", "Together these used 39 vCPU-hours."]}}